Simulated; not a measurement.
{"formula": "MnAg2Au", "space_group": "I-4m2", "property": "Mössbauer parameters", "of": {"nucleus": "197Au"}, "method": {"name": "r²SCAN", "program": "dft", "known_error": "Those of linear gold(I) were 11 to 38% too small, and those of square-planar gold(III) up to 1.9 mm/s off, most of all where the measured one is near zero. These runs use the DFT code's usual PAW data, as the ground state did."}, "notes": ["The hyperfine field rests on the calculated magnetic order, leaves out its orbital and dipolar parts, which can be as large, and isn't given as a value. It has hardly been tested at this nucleus, and may be several times off.", "Spin–orbit coupling is left out, which can move the gradients at and beside Au. In our tests it moved some heavy elements' by next to nothing, and Bi's in Bi₂Se₃ by over half.", "The gradients are those of the magnetic state, whose order, uneven filling of the orbitals or slight distortion can give a site a gradient or an asymmetry that the structure's symmetry forbids.", "The line was fitted to shifts from −1.47 to +2.45 mm/s, so one outside that range may be further off.", "The remaining notes are on the crystal's structure and ground state.", "r²SCAN can give a metal moments that are too large, or that the real one lacks, and can choose the wrong order."], "caution": "The crystal's structure or ground state is in some doubt; see the notes after the results.", "values": {"sites": {"Au": {"isomer_shift_mm_per_s": null, "quadrupole_splitting_mm_per_s": -0.13, "Vzz_1e21_V_per_m2": -1.18, "asymmetry": 0.65, "Vzz_axis": "along c", "contact_hyperfine_field_T": null}}}, "structure": {"cell": {"a": 4.149, "c": 7.87}, "sites": [["Mn", "2a", 0, 0, 0], ["Ag", "2b", 0, 0, 0.5], ["Ag", "2c", 0, 0.5, 0.25], ["Au", "2d", 0, 0.5, 0.75]], "relaxed_in": "r²SCAN", "starting_structure": "a calculated one from the Alexandria database"}, "ground_state": {"method": "r²SCAN", "program": "dft", "energy_above_hull_meV_per_atom": 77, "magnetic_order": "antiferromagnetic"}, "notes_on_the_results": {"notes": ["The parameters are for atoms at rest. Velocities are for the γ ray of 77.3 keV. The splitting has the sign of eQVzz, for the ground level's tabulated quadrupole moment Q of +547 mb (Stone, IAEA, INDC(NDS)-0833, 2021).", "At Au the isomer shift comes out as +2.76 mm/s.", "At Au, a coarser mesh of k-points changes the quadrupole splitting by 0.03 mm/s.", "At Au the calculation gives a contact hyperfine field of size 56.8 T.", "By Löwdin's projections in the DFT code, Au's d orbitals hold 9.75 electrons, and dxy + dx²−y² − (dxz + dyz)/2 − dz² is +0.01, with z along the axis of Vzz. These counts move charge from anions to cations, so they compare only between sites with like neighbours, and to about 0.03 electron. A positive imbalance makes Vzz more positive, but uneven p orbitals, which aren't counted, often outweigh it.", "The isomer shift is against a source in Pt, from the density at the nucleus by a straight line that is fitted to the measured shifts of 12 sites. It misses those by nearly a fifth of their range, so the shift isn't given as a value.", "The remaining notes are on the crystal's structure and ground state.", "In its magnetic order, a distortion strains the crystal by up to 0.4%, which is averaged out in the structure that is given."]}, "run_times": {"this_property": ["r²SCAN single point with electric field gradients (8 atoms, 3,200 k-points, spin-polarised): 78 s on 16 vCPUs (Intel Xeon).", "r²SCAN single point with electric field gradients on a coarser k-mesh as a check (8 atoms, 1,512 k-points, spin-polarised): 96 s on 16 vCPUs (Intel Xeon).", "r²SCAN single point (8 atoms, 1,728 k-points, spin-polarised): 3.4 min on 16 vCPUs (Intel Xeon).", "Together these used 1.7 vCPU-hours."]}}